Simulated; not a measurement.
{"formula": "Pb3MgBr8", "space_group": "R-3m", "property": "electric field gradients and quadrupole couplings", "method": {"name": "r²SCAN+rVV10", "program": "dft", "known_error": "In our tests on 74 crystals, 83 quadrupole couplings of various elements lay typically 10% from the measured ones, and within 25% four times in five, though small ones can be far off."}, "notes": ["The gradients are for atoms at rest. Vzz is the tensor's principal value of largest size. A coupling is the size of eQVzz/h, for the isotope's tabulated quadrupole moment Q (Stone, IAEA, INDC(NDS)-0833, 2021). A site's number counts its element's sites in the structure's order.", "Spin–orbit coupling is left out, which can move the gradients at and beside Pb. In our tests it moved some heavy elements' by next to nothing, and Bi's in Bi₂Se₃ by over half.", "We haven't compared a gradient at Pb with measurement, so the known error doesn't cover it.", "The remaining notes are on the crystal's structure and ground state.", "Without spin–orbit coupling, the gap in r²SCAN+rVV10 of a halide of Tl or Pb is typically about 10% too narrow.", "With spin–orbit coupling a gap in r²SCAN+rVV10 is usually too narrow, so it needn't be nearer the real one than the gap without."], "structure": {"cell": {"a": 8.564, "c": 18.965}, "sites": [["Pb", "9d", 0.5, 0, 0.5], ["Mg", "3b", 0, 0, 0.5], ["Br", "6c", 0, 0, 0.2567], ["Br", "18h", 0.1498, 0.8502, 0.5828]], "relaxed_in": "r²SCAN+rVV10", "starting_structure": "a calculated one from the Alexandria database"}, "values": {"sites": {"Pb": {"Vzz_1e21_V_per_m2": 8.69, "asymmetry": 0.03}, "Mg": {"Vzz_1e21_V_per_m2": 0.103, "asymmetry": 0.0, "isotope": "25Mg", "quadrupole_coupling_size_MHz": 0.496, "highest_NQR_line_MHz": 0.149}, "Br1": {"Vzz_1e21_V_per_m2": 1.08, "asymmetry": 0.0, "Vzz_axis": "along c", "isotope": "79Br", "quadrupole_coupling_size_MHz": 8.05, "highest_NQR_line_MHz": 4.02}, "Br2": {"Vzz_1e21_V_per_m2": 5.82, "asymmetry": 0.68, "Vzz_axis": "at 43° to its shortest bond (to Mg)", "isotope": "79Br", "quadrupole_coupling_size_MHz": 43.4, "highest_NQR_line_MHz": 23.3}}}, "ground_state": {"method": "r²SCAN+rVV10", "program": "dft", "energy_above_hull_meV_per_atom": 48, "magnetic_order": "none"}, "notes_on_the_results": {"notes": ["By Löwdin's projections, Br1's p orbital along the axis of Vzz holds 1.79 electrons, and the two across it 1.78 each on average; Br2's p orbital along the axis of Vzz holds 1.81 electrons, and the two across it 1.84 each on average. These counts move charge from anions to cations, so they compare only between sites with like neighbours, and to about 0.03 electron. In our tests an imbalance of under 0.2 electron followed the gradient poorly."]}, "run_times": {"this_property": ["r²SCAN+rVV10 single point with electric field gradients (12 atoms, 98 k-points): 31 s on 4 vCPUs (Intel Xeon).", "r²SCAN+rVV10 single point (12 atoms, 98 k-points): 24 s on 4 vCPUs (Intel Xeon).", "Together these used 3.7 vCPU-minutes."]}}